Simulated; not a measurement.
{"material": "amorphous SiO₂/largely crystalline HfO₂ with an oxide layer of 50% Be and 50% C, at 3.6×10¹⁴ cations/cm²", "family": "thinner and thicker dipole layers between amorphous silica and largely crystalline hafnia", "design": {"dopant": "Be", "codopant": "C", "share": 50, "cations": 4}, "added_cations_1e14_per_cm2": {"Be": 1.81, "C": 1.81}, "method": "Learned potentials made this structure. NEP89 quenched the two films, and PET-MAD relaxed them, and then, with every mass set to 25 u, melted the middle of the stack at 5000 K, held it at 3200 K for 4.5 ps, cooled it to 1400 K in 9 ps and then to 100 K, and relaxed it. r²SCAN at 500 eV (PAW, Γ point, dipole correction) then relaxed it for up to 12 steps, towards 0.12 eV/Å. Atoms tagged 0 stayed where the potentials put them, and those tagged 2 moved as one body. The undoped stacks' and crystalline oxides' values were calculated beforehand in the DFT code, with the same PAW files. A threshold shift is the vacuum step of a blank, which is the same stack with a layer of HfO₂, less this stack's. In trials with C alone, at eight cations a cell, no chain of bonds joined the silica to the hafnia in 12 of 16 cells. The shift of such a cell is that of two separate faces with the oxide between them, and not of a bonded gate stack. About half of the carbon was free CO₂. The blank's layer has as many cations as this one. What HSE06 adds to the blank is taken from a blank with eight. No cell was tested for whether bonds still join the silica to the hafnia.", "check_against_measurements": "At this dose the method failed its check. With La, Al and Y, mean shifts from the blank were 0.165 V off, where predicting no shift gives 0.166, though the three came out in the measured order. From the stack with no layer, which wasn't the check's zero, they were 0.05 V off. The measured values were interpolated or scaled from other doses, and the other elements and quantities are unchecked at this one. No measured shift was compared for Be. No measured shift was compared for C.", "limits": "There is no silicon channel, gate metal or fixed charge, and the layer was put at the interface by hand. The potentials have no explicit long-range electrostatics. PET-MAD's energies favour large dipoles more than r²SCAN's do, so it probably exaggerates differences between layers. The slab's free faces can set its gap. The melt's height is fixed by an assumed volume for each oxide, which the added thickness mostly repeats.", "note": "This is one small glass. Its step scatters from glass to glass by 0.6 to 1.2 V, depending on the layer, so only the mean of many is a prediction. A state's shares are as the DFT code divides it among the atoms, and another division would give other shares.", "zero_of_the_shifts": "The blank only adds HfO₂ to HfO₂, which should shift nothing, yet its vacuum step lies 0.21 ± 0.05 V from that of the stack with no layer, for an unknown cause. So the zero of these shifts is unsure by about that much, and those from the blank were mostly more negative than the measured ones. This layer's mean shift is negative from the blank and positive from the stack with no layer, so the calculation doesn't show which way it moves a threshold.", "threshold_shift_of_all_cells_V": {"mean": -0.078, "standard_error": 0.097, "cells": 120, "mean_from_the_stack_with_no_layer": 0.145}, "left_out_of_the_mean_because": "the gap was under 0.2 eV", "r2SCAN": {"vacuum_step_hafnia_less_silica_eV": -4.089, "slab_gap_eV": 0.063, "highest_filled_state_shares": {"O": 0.93, "Si": 0.07, "Hf": 0.0, "C": 0.0, "Be": 0.0}, "lowest_empty_state_shares": {"O": 0.4, "Si": 0.0, "Hf": 0.59, "C": 0.0, "Be": 0.0}, "threshold_shift_V": 3.397, "largest_force_left_eV_per_angstrom": 1.681, "dopants": {"Be": {"effective_coordination_number": 3.86, "oxygen_bond_angstrom": 1.646, "share_of_its_oxygens_on_Si": 0.25, "share_of_its_oxygens_on_Hf": 0.88}, "C": {"effective_coordination_number": 1.99, "oxygen_bond_angstrom": 1.161, "share_of_its_oxygens_on_Si": 0.0, "share_of_its_oxygens_on_Hf": 0.25}}, "Si_O_Si_bridges": 46, "oxygens_on_one_Si": 5, "O_O_bonds": 0}, "structure_from_the_learned_potentials": {"cell_angstrom": [10.5, 10.5, 28.0], "elements": "O Si O O Si O O O O O O O Si Si O O Si Si O O Si O O O O O O Si Si O Si Si O Si Si Si O Si O O O Si Si O O O O O Si Si O O Si Si O O O O O O Si O O O O Si O O O O Si O O O O Hf O O Hf O O O O O O O Hf O O O O O O Hf O O O O Hf O O O Hf Hf O O Hf Hf O O O O O O O O Hf O Hf O Hf Hf O Hf O Hf O Hf O Hf Hf O Hf O O Hf O Hf Hf O O Hf O Hf O O C Be O O O C Be O", "tags": "1110101000100111000001001001111110110001010111110001001000010100101100101222221122111122212121221122121111222111111212221222212121112121222112111111111111", "positions_angstrom": [[3.453, 5.143, 12.941], [0.371, 7.719, 14.112], [10.147, 2.072, 11.244], [10.174, 3.996, 5.349], [5.855, 1.853, 11.785], [6.128, 1.006, 5.827], [5.577, 1.682, 10.21], [4.032, 7.667, 8.45], [0.287, 7.834, 7.665], [8.171, 8.088, 8.015], [5.185, 0.516, 12.433], [9.475, 1.37, 5.74], [5.433, 10.312, 6.721], [2.926, 4.703, 9.528], [9.8, 8.53, 10.052], [8.862, 10.265, 11.738], [9.619, 8.668, 8.415], [2.504, 10.096, 6.983], [2.319, 4.42, 5.728], [2.261, 8.677, 6.181], [0.765, 8.012, 6.121], [6.762, 6.977, 10.018], [1.303, 0.606, 6.61], [10.314, 9.224, 5.51], [8.21, 7.587, 12.034], [5.412, 8.695, 6.404], [7.575, 3.194, 5.651], [1.874, 5.028, 13.344], [4.618, 9.506, 12.112], [4.23, 4.878, 10.474], [6.688, 7.17, 11.604], [8.704, 1.27, 11.163], [10.078, 4.293, 10.013], [4.936, 7.294, 7.146], [4.748, 4.768, 11.993], [0.553, 3.429, 10.951], [6.409, 2.52, 7.953], [6.594, 1.3, 9.015], [6.242, 6.45, 7.593], [1.982, 3.475, 10.135], [8.523, 5.543, 8.573], [9.323, 8.715, 11.608], [10.264, 0.127, 6.394], [8.087, 1.189, 9.652], [2.05, 6.144, 9.435], [1.263, 8.651, 15.171], [5.991, 5.81, 12.234], [5.814, 8.436, 12.067], [9.132, 2.937, 6.058], [0.816, 5.0, 5.981], [6.099, 10.469, 8.204], [2.355, 7.318, 10.288], [6.217, 2.586, 6.328], [9.75, 4.507, 8.447], [1.252, 6.487, 13.562], [9.269, 3.171, 7.662], [0.504, 5.069, 7.579], [4.152, 6.164, 6.27], [0.719, 6.55, 5.417], [3.81, 9.362, 10.717], [3.755, 4.588, 6.5], [0.868, 10.122, 17.645], [2.544, 9.824, 8.575], [3.454, 4.271, 8.064], [10.438, 8.532, 12.79], [7.463, 6.754, 8.586], [5.177, 3.227, 12.346], [7.479, 1.938, 12.051], [3.888, 0.28, 6.58], [4.923, 3.544, 6.002], [3.152, 8.562, 9.459], [9.679, 10.195, 7.857], [9.287, 4.029, 19.042], [2.736, 2.408, 20.631], [0.01, 2.4, 20.826], [4.14, 7.649, 21.121], [2.768, 0.651, 22.582], [8.02, 0.652, 22.582], [7.822, 2.329, 18.549], [6.625, 7.567, 18.832], [0.004, 5.896, 20.83], [8.014, 4.15, 22.597], [1.875, 2.216, 17.279], [6.821, 4.15, 18.779], [3.6, 6.119, 16.733], [1.986, 4.411, 14.88], [9.387, 4.147, 21.121], [2.764, 4.148, 22.591], [0.329, 0.645, 22.641], [1.807, 1.011, 14.446], [2.728, 5.894, 20.634], [1.138, 4.683, 18.07], [7.977, 5.894, 20.636], [7.808, 5.9, 18.546], [7.987, 2.41, 20.635], [0.011, 9.394, 20.822], [9.564, 2.105, 17.302], [3.884, 7.666, 18.966], [1.478, 2.399, 22.213], [8.017, 7.647, 22.586], [8.988, 9.75, 16.989], [5.576, 7.654, 22.651], [5.131, 7.597, 17.382], [2.843, 9.925, 14.941], [4.173, 3.796, 15.772], [3.967, 4.417, 18.89], [4.14, 4.151, 21.12], [6.729, 2.402, 22.218], [5.257, 9.399, 20.829], [6.726, 0.578, 18.773], [4.044, 0.995, 15.728], [9.331, 4.753, 14.409], [9.184, 7.569, 18.561], [6.106, 2.353, 17.215], [6.215, 9.27, 17.013], [0.326, 7.648, 22.646], [5.26, 4.194, 17.428], [5.58, 0.651, 22.643], [9.392, 7.645, 21.118], [5.573, 4.15, 22.65], [7.725, 9.345, 18.54], [4.146, 0.652, 21.117], [2.765, 7.647, 22.588], [6.724, 5.9, 22.221], [5.261, 2.403, 20.828], [0.502, 2.91, 18.51], [5.253, 5.902, 20.835], [2.52, 9.386, 18.525], [2.734, 9.398, 20.633], [2.523, 5.921, 18.546], [10.397, 8.317, 16.95], [7.255, 0.889, 15.027], [1.477, 9.395, 22.213], [7.122, 3.183, 14.716], [7.986, 9.398, 20.634], [2.595, 2.436, 15.532], [0.323, 4.146, 22.647], [9.397, 0.647, 21.116], [6.727, 9.399, 22.215], [3.894, 0.404, 18.845], [3.644, 9.131, 16.795], [1.473, 5.894, 22.217], [6.277, 5.922, 16.994], [5.185, 0.506, 17.345], [3.692, 9.158, 13.4], [8.853, 5.209, 16.63], [9.092, 5.041, 15.492], [3.272, 5.034, 15.652], [1.429, 7.618, 18.128], [0.954, 4.094, 12.404], [9.779, 7.327, 15.266], [7.198, 2.035, 14.85], [9.886, 0.457, 17.618], [9.251, 0.614, 19.09]]}, "structure_after_r2SCAN": {"cell_angstrom": [10.5, 10.5, 28.0], "elements": "O Si O O Si O O O O O O O Si Si O O Si Si O O Si O O O O O O Si Si O Si Si O Si Si Si O Si O O O Si Si O O O O O Si Si O O Si Si O O O O O O Si O O O O Si O O O O Si O O O O Hf O O Hf O O O O O O O Hf O O O O O O Hf O O O O Hf O O O Hf Hf O O Hf Hf O O O O O O O O Hf O Hf O Hf Hf O Hf O Hf O Hf O Hf Hf O Hf O O Hf O Hf Hf O O Hf O Hf O O C Be O O O C Be O", "tags": "1110101000100111000001001001111110110001010111110001001000010100101100101222221122111122212121221122121111222111111212221222212121112121222112111111111111", "positions_angstrom": [[3.829, 5.083, 12.876], [0.526, 7.297, 13.627], [10.339, 1.658, 10.868], [10.174, 3.996, 5.349], [6.138, 1.756, 11.812], [6.128, 1.006, 5.827], [5.676, 1.675, 10.278], [4.032, 7.667, 8.45], [0.287, 7.834, 7.665], [8.171, 8.088, 8.015], [5.518, 0.404, 12.477], [9.475, 1.37, 5.74], [5.433, 10.312, 6.721], [3.14, 4.129, 9.694], [9.817, 8.447, 9.988], [8.89, 10.091, 11.7], [9.619, 8.668, 8.415], [2.504, 10.096, 6.983], [2.319, 4.42, 5.728], [2.261, 8.677, 6.181], [0.765, 8.012, 6.121], [6.812, 7.049, 10.024], [1.303, 0.606, 6.61], [10.314, 9.224, 5.51], [8.475, 7.361, 12.038], [5.412, 8.695, 6.404], [7.575, 3.194, 5.651], [2.08, 4.772, 12.482], [4.982, 9.465, 11.817], [4.696, 4.12, 10.41], [6.918, 7.074, 11.614], [8.853, 1.045, 10.983], [10.248, 4.03, 9.911], [4.936, 7.294, 7.146], [5.14, 4.53, 11.89], [0.791, 2.978, 10.569], [6.409, 2.52, 7.953], [6.594, 1.3, 9.015], [6.242, 6.45, 7.593], [2.192, 2.742, 9.766], [8.523, 5.543, 8.573], [9.462, 8.59, 11.528], [10.264, 0.127, 6.394], [8.097, 1.022, 9.556], [2.384, 5.041, 10.844], [1.426, 8.114, 14.774], [6.298, 5.64, 12.136], [6.122, 8.333, 12.255], [9.132, 2.937, 6.058], [0.816, 5.0, 5.981], [6.099, 10.469, 8.204], [2.185, 7.952, 10.467], [6.217, 2.586, 6.328], [9.75, 4.507, 8.447], [1.265, 6.089, 12.987], [9.269, 3.171, 7.662], [0.504, 5.069, 7.579], [4.152, 6.164, 6.27], [0.719, 6.55, 5.417], [4.582, 9.477, 10.286], [3.755, 4.588, 6.5], [1.037, 9.775, 17.059], [2.544, 9.824, 8.575], [3.454, 4.271, 8.064], [10.687, 8.429, 12.591], [7.463, 6.754, 8.586], [5.612, 3.109, 12.556], [7.773, 1.838, 11.946], [3.888, 0.28, 6.58], [4.923, 3.544, 6.002], [3.202, 8.637, 9.508], [9.679, 10.195, 7.857], [9.34, 3.592, 18.315], [2.822, 1.951, 19.901], [0.096, 1.943, 20.096], [4.226, 7.192, 20.391], [2.854, 0.194, 21.852], [8.106, 0.195, 21.852], [7.888, 1.887, 17.798], [6.71, 7.071, 18.082], [0.09, 5.439, 20.1], [8.1, 3.694, 21.867], [1.875, 2.038, 16.437], [6.885, 3.709, 18.04], [3.784, 5.634, 15.952], [2.139, 4.124, 14.132], [9.473, 3.69, 20.391], [2.85, 3.691, 21.862], [0.415, 0.188, 21.911], [1.732, 0.659, 13.8], [2.813, 5.437, 19.904], [1.168, 4.342, 17.514], [8.063, 5.437, 19.906], [7.9, 5.402, 17.796], [8.072, 1.953, 19.906], [0.096, 8.938, 20.092], [9.66, 1.65, 16.615], [4.028, 7.196, 18.238], [1.564, 1.942, 21.483], [8.102, 7.19, 21.856], [9.133, 9.3, 16.396], [5.661, 7.197, 21.921], [5.236, 7.143, 16.593], [2.755, 9.596, 14.322], [4.32, 3.339, 14.965], [4.056, 3.955, 18.157], [4.226, 3.694, 20.391], [6.814, 1.945, 21.488], [5.342, 8.942, 20.099], [6.844, 0.114, 18.027], [3.984, 0.594, 15.115], [9.32, 4.614, 13.58], [9.285, 7.075, 17.942], [6.141, 1.901, 16.526], [6.309, 8.832, 16.266], [0.411, 7.191, 21.916], [5.307, 3.756, 16.624], [5.666, 0.194, 21.914], [9.478, 7.188, 20.388], [5.659, 3.694, 21.92], [7.772, 8.874, 17.808], [4.232, 0.196, 20.387], [2.85, 7.19, 21.858], [6.81, 5.443, 21.491], [5.347, 1.946, 20.098], [0.597, 2.519, 17.786], [5.339, 5.445, 20.105], [2.644, 8.956, 17.806], [2.82, 8.941, 19.903], [2.708, 5.465, 17.747], [10.507, 7.864, 16.368], [7.708, 0.29, 14.464], [1.562, 8.938, 21.483], [7.909, 2.592, 14.61], [8.072, 8.941, 19.904], [2.615, 2.181, 14.655], [0.408, 3.689, 21.917], [9.483, 0.19, 20.386], [6.812, 8.942, 21.485], [4.028, -0.054, 18.157], [3.768, 8.703, 16.12], [1.558, 5.438, 21.487], [6.419, 5.441, 16.26], [5.235, 0.082, 16.565], [3.699, 9.055, 12.803], [9.092, 4.716, 15.897], [9.231, 4.726, 14.716], [3.566, 4.689, 14.505], [1.551, 7.186, 17.528], [1.201, 3.422, 12.092], [9.877, 6.91, 14.746], [7.832, 1.444, 14.495], [10.02, 0.036, 16.967], [9.349, 0.196, 18.416]]}, "run_times": ["melt and quench of 2 cells with the learned potential PET-MAD, 64 runs (154 atoms): 2,190 to 4,213 s each on 4 vCPUs (AMD EPYC, Intel Xeon).", "r²SCAN relaxation, 121 runs (154 atoms): 111 to 4,008 s each on 16 vCPUs (AMD EPYC, Intel Xeon).", "HSE06 single point, 4 runs (154 atoms): 328 to 388 s each on 16 vCPUs (AMD EPYC)."]}